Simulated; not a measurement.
{"formula": "Sr3HfTi2O9", "space_group": "P-3m1", "property": "quasiparticle band gap", "method": {"name": "G₀W₀ from r²SCAN with the DFT code's correction for the incomplete basis, without phonons or spin–orbit coupling, but for the values that name the coupling", "program": "The DFT code, with the basis correction from", "known_error": "In our tests on 28 compounds of Ti, V or Cr, G₀W₀ from r²SCAN with the basis correction and the self-energy's diagonal alone missed 9 measured band gaps by 0.3 eV on average (by 6% in the median) and by 0.9 at worst, and was too wide in 7 and too narrow in 2. It lay from 0.27 eV below to 2.61 eV above the 19 measured optical gaps, which excitons can lower, and differed from them by 32% in the median. Spin–orbit coupling was included in 24 of those tests."}, "notes": ["For the gap with spin–orbit coupling, each band edge is moved as the coupling moves it in r²SCAN.", "Excitons absorb light below this gap: by some tens of meV in a covalent semiconductor, by up to several tenths of an eV in an oxide, and by 1 to 4 eV where molecular ions or separate groups, such as NO₂⁻ or VO₄³⁻, hold them."], "values": {"band_gap_eV": 4.06, "gap_type": "indirect", "valence_top_at": "A", "conduction_bottom_at": "Γ", "least_direct_gap_eV": 4.24, "least_direct_gap_at": "Γ", "numerical_error_eV": 0.25, "quasiparticle_weight_at_valence_top": 0.75, "quasiparticle_weight_at_conduction_bottom": 0.76, "gap_between_the_same_states_in_r²SCAN_eV": 2.69, "gap_between_the_same_states_with_bare_exchange_eV": null, "band_gap_with_spin_orbit_eV": 4.04, "least_direct_gap_with_spin_orbit_eV": 4.22}, "structure": {"cell": {"a": 5.619, "c": 6.899}, "sites": [["Sr", "1a", 0, 0, 0], ["Sr", "2d", "1/3", "2/3", 0.3245], ["Hf", "1b", 0, 0, 0.5], ["Ti", "2d", "1/3", "2/3", 0.8375], ["O", "3e", 0.5, 0, 0], ["O", "6i", 0.171, 0.829, 0.674]], "relaxed_in": "r²SCAN", "starting_structure": "a calculated one from the Alexandria database"}, "ground_state": {"method": "r²SCAN", "program": "dft", "energy_above_hull_meV_per_atom": 18, "band_gap_eV": 2.69, "band_gap_with_spin_orbit_eV": 2.67, "magnetic_order": "none"}, "notes_on_the_results": {"notes": ["On 36 k-points, with the screening and the empty bands cut off at 100 eV, G₀W₀'s gap is an unconverged 4.01 eV between the final edge states. Extrapolating the mesh, from 18 and 36 points, changes that by +0.01 eV. The DFT code's own correction for the incomplete basis, taken from two further runs on that finer mesh, one without it and one with it and with the program's own choice of bands and screening cutoff, changes it by +0.04 eV. An edge lies between the mesh's points, where the correction is interpolated. The numerical error is about ±0.25 eV, mostly from the basis. The basis's share of that error isn't measured for this crystal, but is taken as 40% of the correction, and at least 0.25 eV.", "An edge lies at a k-point that only the coarser mesh has, so the gap with bare exchange isn't given.", "The compact d levels of Ti converge very slowly with the basis in GW, so where they form a band edge, the gap rests on the DFT code's correction for that basis, and may be off by a few tenths of an eV. Its accuracy isn't established for Ti, where the error may be larger.", "As is usual, this G₀W₀ takes only the self-energy's diagonal, and linearises the quasiparticle equation. The weights Z are from the runs without the basis correction.", "The DFT code gives the quasiparticle levels and their correction for the basis, and our own scripts extrapolate them in k-points and interpolate them onto a denser mesh of k-points."]}, "run_times": {"this_property": ["G₀W₀@r²SCAN quasiparticle energies with their ground state, 2 runs (15 atoms, 495 bands, 100 eV screening cutoff): 41 s (18 k-points) and 1.8 min (36 k-points) on 4 vCPUs (Intel Xeon).", "r²SCAN single point with band energies, 2 runs (15 atoms, 4×4×4 k-mesh): 10 s (bands at 8 k-points) and 35 s (bands at 1 k-point) on 4 vCPUs (Intel Xeon).", "G₀W₀@r²SCAN quasiparticle energies without the basis correction, with their ground state (15 atoms, 36 k-points, 495 bands, 100 eV screening cutoff): 2.6 min on 4 vCPUs (Intel Xeon).", "G₀W₀@r²SCAN quasiparticle energies with the basis correction, with their ground state (15 atoms, 36 k-points, 354 bands, 101 eV screening cutoff): 2.1 min on 4 vCPUs (Intel Xeon).", "r²SCAN+SOC single point with band energies (15 atoms, 4×4×4 k-mesh, with a search for the band edges over many further k-points): 5 s on 16 vCPUs (AMD EPYC).", "Together these used 33 vCPU-minutes."]}}